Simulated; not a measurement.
{"formula": "AlSiSe", "space_group": "R-3m", "property": "lattice thermal conductivity", "of": {"temperature_K": 600}, "method": {"name": "the phonons' Boltzmann equation with three-phonon, four-phonon and isotope scattering, and wave-like tunnelling between branches, on forces from r²SCAN+rVV10", "program": "The DFT code, phono3py 4.13 and FourPhonon 1.3, with our own scripts for the force constants", "known_error": "In our test of r²SCAN+rVV10 near 300 K on 14 crystals of layers or chains, and none of molecules, it was typically a factor of 1.4 from the measured value, and mostly too high."}, "notes": ["The conductivity is a mean over directions, for the perfect lattice as it is at 0 K, whether or not that survives to this temperature.", "The force constants were fitted to the forces in 124 randomly displaced supercells, with Born charges found by perturbation theory with r²SCAN.", "Across weak bonds the value is the least sure: in three layered crystals, other random supercells moved it by 11 to 24%, and the ratio of the best direction to the worst by up to 37%.", "The strongest bonds set the cubic forces' share, which says little of a loosely held atom.", "The carriers' medians are weighted by the heat that each mode carries, and that of the free path needn't be the product of the other two. These medians follow whichever modes still carry the heat, so more scattering can raise them.", "The carriers' speed along a direction is only its part that way, and the figures that name no direction are of the mean.", "Branches are counted from the lowest at each wavevector.", "The phonons' mesh has 2,025 wavevectors, and a listed mode's share of the heat is that of all its equivalent wavevectors together. The modes nearest Γ also stand for the longer waves that the mesh misses, so their shares, and those of the lowest frequencies, depend on the mesh.", "Tunnelling between branches is in the conductivity, and is left out of the shares of the heat and of the medians.", "The grains' walls are taken to scatter every phonon. The values by axis within one grain include tunnelling.", "The crystal is taken as perfectly ordered, and any mixing of its elements on one kind of site, as in a solid solution, would usually lower the conductivity, and greatly if their masses differ widely.", "Wavevectors q are in the reciprocal axes of the conventional cell.", "The remaining notes are on the crystal's structure and ground state.", "The gap in r²SCAN+rVV10 is typically 20 to 30% too narrow, by our tests."], "caution": "Some of these results are doubtful; see the notes after them.", "values": {"conductivity_W_per_m_K": 13, "conductivity_by_axis_W_per_m_K": {"a": 18, "b": 18, "c": 1.2}, "isotopically_pure_conductivity_W_per_m_K": 13, "conductivity_in_100_nm_grains_W_per_m_K": 7.1, "conductivity_by_axis_within_one_100_nm_grain_W_per_m_K": {"a": 10, "b": 10, "c": 0.64}, "frequency_below_which_heat_is_carried_in_100_nm_grains_cm-1": {"50%": 97, "90%": 169}, "percent_of_heat_by_the_lowest_three_branches_in_100_nm_grains": 45, "lattice_thermal_diffusivity_mm2_per_s": 7.4, "isochoric_heat_capacity_MJ_per_m3_K": 1.7, "heat_carriers": {"median_free_path_nm": 48, "median_speed_km_per_s": 2.9, "median_lifetime_ps": 16, "percent_of_heat_capacity_that_carries_half_the_heat": 2.2}, "heat_carriers_along_the_best_direction": {"median_speed_km_per_s": 2.5, "median_lifetime_ps": 16, "percent_of_heat_capacity_that_carries_half_the_heat": 1.4}, "heat_carriers_along_the_worst_direction": {"median_speed_km_per_s": 1.6, "median_lifetime_ps": 41, "percent_of_heat_capacity_that_carries_half_the_heat": 0.12}, "frequency_below_which_heat_is_carried_cm-1": {"50%": 67, "90%": 165}, "percent_of_heat_by_frequency_cm-1": {"0 to 40": 23, "40 to 60": 22, "60 to 80": 12, "80 to 100": 12, "100 to 120": 10, "120 to 140": 6, "140 to 160": 5, "160 to 180": 5, "180 to 200": 2, "over 200": 3}, "percent_of_heat_by_branch": {"1": 16, "2": 24, "3": 22, "4": 8, "5": 8, "6": 3, "7 to 18": 19}, "modes_that_carry_the_most_heat": [{"branch": 3, "at": "q = (1/15, 0, 0)", "equivalent_wavevectors": 6, "frequency_cm-1": 40, "speed_km_per_s": 5.5, "lifetime_ps": 95, "percent_of_heat": 4.8}, {"branch": 2, "at": "q = (1/15, 0, 0)", "equivalent_wavevectors": 6, "frequency_cm-1": 24, "speed_km_per_s": 3.4, "lifetime_ps": 190, "percent_of_heat": 3.7}, {"branch": 3, "at": "q = (1/15, 0, 1/3)", "equivalent_wavevectors": 6, "frequency_cm-1": 40, "speed_km_per_s": 5.4, "lifetime_ps": 84, "percent_of_heat": 3.4}, {"branch": 2, "at": "q = (0, 1/15, 1/3)", "equivalent_wavevectors": 6, "frequency_cm-1": 25, "speed_km_per_s": 3.3, "lifetime_ps": 190, "percent_of_heat": 2.9}, {"branch": 3, "at": "q = (0, 1/15, 1/3)", "equivalent_wavevectors": 6, "frequency_cm-1": 41, "speed_km_per_s": 5.4, "lifetime_ps": 62, "percent_of_heat": 2.5}, {"branch": 2, "at": "q = (1/15, 0, 1/3)", "equivalent_wavevectors": 6, "frequency_cm-1": 25, "speed_km_per_s": 3.4, "lifetime_ps": 110, "percent_of_heat": 1.8}, {"branch": 2, "at": "q = (1/15, 1/15, 1/3)", "equivalent_wavevectors": 12, "frequency_cm-1": 44, "speed_km_per_s": 3.6, "lifetime_ps": 54, "percent_of_heat": 1.4}, {"branch": 3, "at": "q = (1/15, 0, 2/3)", "equivalent_wavevectors": 6, "frequency_cm-1": 42, "speed_km_per_s": 5.1, "lifetime_ps": 47, "percent_of_heat": 1.3}], "heat_capacity_weighted_anharmonic_linewidth_percent_of_frequency": 1.1, "cubic_forces_at_classical_thermal_displacements_percent_of_harmonic": 22, "four_phonon_percent_of_heat_carrying_phonons_scattering": 13, "tunnelling_percent_of_conductivity": 1}, "structure": {"cell": {"a": 3.802, "c": 33.659}, "sites": [["Al", "6c", 0, 0, 0.2508], ["Si", "6c", 0, 0, 0.1787], ["Se", "6c", 0, 0, 0.3831]], "relaxed_in": "r²SCAN+rVV10", "starting_structure": "a calculated one, made by putting other elements into a structure from the Materials Project or the Crystallography Open Database and relaxing it with the learned potential PET-OMat"}, "ground_state": {"method": "r²SCAN+rVV10", "program": "dft", "energy_above_hull_meV_per_atom": 0, "magnetic_order": "none"}, "notes_on_the_results": {"notes": ["The conductivity would be 18% higher without four-phonon scattering, and 9% lower in the relaxation-time approximation.", "Our own correction for the longest sound waves, which phono3py's mesh samples poorly, gives 10% of the conductivity.", "By the fitted force constants, the lowest optical mode at Γ is 56 cm⁻¹, moving the atoms mostly perpendicular to c, with 77% of its kinetic energy on Se and 23% on Al; and the lowest mode of the waves that double the cell, at q = (0, 0, 3/2), is 19 cm⁻¹, moving the atoms mostly perpendicular to c, with 58% of its kinetic energy on Se, 23% on Si and 20% on Al. Under 40 cm⁻¹ the fit can be off by tens of cm⁻¹, and can hide a weak instability. A mode can be low because its atoms are heavy, so these shares needn't show which atom is held most loosely.", "A separate calculation of its harmonic spectrum, by frozen waves, found no imaginary mode at its own wavevectors."]}, "run_times": {"this_property": ["Drawing of randomly displaced supercells: 1 s on 4 vCPUs (AMD EPYC).", "r²SCAN+rVV10 single point, 98 runs: from 5 s (30 atoms, 10 k-points) to 15 s (30 atoms, 24 k-points) on 16 vCPUs (AMD EPYC), summing to 14 min.", "r²SCAN+rVV10 single point, 30 runs (18 atoms): from 11 s to 17 s (both of those: 20 k-points) on 4 vCPUs (AMD EPYC), summing to 7.5 min.", "r²SCAN DFPT permittivity and Born charges with their ground state (6 atoms, 98 k-points, 392-point k-mesh for the density and further k-points of its own for the field's response): 52 s on 4 vCPUs (AMD EPYC).", "phono3py and FourPhonon, phonon Boltzmann transport with three-phonon scattering and randomly sampled four-phonon processes, after a fit of force constants to given forces (6 atoms, 2,025 three-phonon q-points): 4.2 min on 16 vCPUs (Intel Xeon).", "Together these used 5.3 vCPU-hours."]}}